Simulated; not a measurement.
{"formula": "Rb2Zn(CO3)2", "space_group": "C2/m", "property": "spin–orbit splittings at the band edges", "method": {"name": "r²SCAN with spin–orbit coupling", "program": "dft", "known_error": "In our tests on 11 semiconductors with no atom heavier than tellurium, r²SCAN's split-off energies were typically 5% under the measured ones (in Carrier and Wei, arXiv:cond-mat/0403409), while its gaps are usually too narrow, and its spin splittings have had only one test against measurement (Sakano et al., arXiv:1205.3005)."}, "notes": ["The bands, and so the gap, were made self-consistent with spin–orbit coupling, with no atom moved.", "The crystal has an inversion, which with time reversal keeps every level twofold, so no band's spins are split.", "Coordinates of k are in the reciprocal axes of the conventional cell.", "The remaining notes are on the crystal's structure and ground state.", "The gap in r²SCAN is typically 20 to 30% too narrow, by our tests."], "values": {"r²SCAN_gap_without_the_coupling_eV": 3.47, "r²SCAN_gap_with_the_coupling_eV": 3.47, "valence_top_at": "near k = (1, 0, −0.42)", "conduction_bottom_at": "Γ", "valence_spin_splitting_meV": 0, "valence_spin_splitting_coefficient_α_eV_Å": 0, "conduction_spin_splitting_meV": 0, "conduction_spin_splitting_coefficient_α_eV_Å": 0}, "structure": {"cell": {"a": 11.468, "b": 4.982, "c": 6.602, "beta": 116.24}, "sites": [["Rb", "4i", 0.1882, 0, 0.6816], ["Zn", "2a", 0, 0, 0], ["C", "4i", 0.4879, 0, 0.2089], ["O", "4i", 0.368, 0, 0.1515], ["O", "8j", 0.0538, 0.2762, 0.2425]], "relaxed_in": "r²SCAN", "starting_structure": "a calculated one from the Alexandria database"}, "ground_state": {"method": "r²SCAN", "program": "dft", "energy_above_hull_meV_per_atom": 37, "magnetic_order": "none"}, "notes_on_the_results": {"notes": ["Without the coupling, neither edge is a threefold level that lies clear of the other bands, so no split-off energy is given."]}, "run_times": {"this_property": ["r²SCAN+SOC single point with band energies (11 atoms, 60 k-points, with a search for the band edges over many further k-points): 29 s on 16 vCPUs (Intel Xeon)."]}}